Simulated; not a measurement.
{"formula": "Hg2(AsO4)F", "space_group": "C2/c", "property": "point defect", "of": {"defect": "Hg vacancy", "site": ["Hg", "8f", 0.1518, 0.3871, 0.8414]}, "method": {"name": "HSE06 supercell at one k-point, with the atoms held where r²SCAN left them after a search in PBEsol, and corrected for its size", "program": "VASP 6.6.1, with our DFT code for the band gap and the permittivities, and pydefect 0.10.1 for the correction", "known_error": "This sort of defect wasn't checked systematically, but donors' levels deeper than 0.1 eV were 0.3 eV from measured ones on average, and anion vacancies' 0.5 eV; it binds localised holes less deeply than our study in r²SCAN, by up to 2 eV in the widest gaps."}, "notes": ["At a charge of 0 or above, the vacancy's holes can bond the anions around it in many ways. So further starting structures brought those anions together, or moved one towards the empty site. The most promising new structures, if any, were also relaxed in r²SCAN, and count where it finds them clearly lower. A still lower one isn't ruled out.", "Only the nearest neighbours are listed, so longer bonds may be left out.", "The remaining notes are on the crystal's structure and ground state.", "The gap in r²SCAN is typically 20 to 30% too narrow, by our tests."], "caution": "Some of these results are doubtful; see the notes after them.", "values": {"host_band_gap_eV": 2.21, "stable_charges": null, "transition_levels": [{"charges": "+1/-2", "above_valence_band_eV": null, "below_conduction_band_eV": null}]}, "structure": {"cell": {"a": 14.915, "b": 6.748, "c": 11.815, "beta": 124.04}, "sites": [["Hg", "8f", 0.0527, 0.2473, 0.4868], ["Hg", "8f", 0.1518, 0.3871, 0.8414], ["As", "8f", 0.1777, 0.1076, 0.3053], ["O", "8f", 0.0852, 0.0593, 0.1381], ["O", "8f", 0.1358, 0.2995, 0.3575], ["O", "8f", 0.1878, 0.0847, 0.904], ["O", "8f", 0.2034, 0.3414, 0.6752], ["F", "8f", 0.0124, 0.4147, 0.8913]], "relaxed_in": "r²SCAN", "starting_structure": "a guess, made by putting other elements into another crystal's structure, and relaxing or resizing it with learned potentials"}, "ground_state": {"method": "r²SCAN", "program": "our DFT code", "energy_above_hull_meV_per_atom": 0, "magnetic_order": "none"}, "notes_on_the_results": {"notes": ["Charges from +2 to −2 were calculated, in a supercell of 96 atoms whose images lie 11.8 Å apart. There, at one mean-value k-point, away from Γ, VASP relaxed 41 defect structures with PBEsol, and then, with r²SCAN, the best at each charge that the defect held. A relaxation stops, often at its first step in the second functional, once it is predicted to gain under 4 meV more in the first or 8 meV in the second, and that gain is counted. One that runs out of steps may have up to 50 meV left. The size correction (after Kumagai and Oba) uses a static permittivity of 10.7 to 15.9 by axis. Of two sites it is on the one that is lowest at a charge of −2, by 0.07 eV in PBEsol. Its other charges were started only there, and on another site its levels may differ.", "VASP then ran HSE06 on four of the defect's structures and on the perfect cell, with the atoms held. Those are the states that were stable in r²SCAN or might become so, and the hybrid hasn't tested any other charge. The valence-band top is the perfect cell's highest level, moved by r²SCAN's step from its k-point to the true top, and the gap of 2.2 eV is HSE06's by our DFT code. These values leave out spin–orbit coupling, which narrows the ground state's gap by 0.05 eV.", "The study in r²SCAN has these doubts. The closed shell at a charge of 0 came out unstable beside a stable open one, from whose structure it wasn't started. So a lower form or spin of it may have been missed, and its energy and levels aren't settled. That charge may be the lowest in mid-gap, so the energy there isn't settled. Whether the perfect crystal traps a hole as deeply isn't known. The hybrid ran only on its structures, so a level beside a charge of 0 isn't settled here either.", "As the Fermi level rises through the gap, the defect's charge seems to go from +1 to −2. (+1/−2) isn't settled, and came out 0.94 eV above the valence-band top and 1.27 eV below the conduction-band bottom. It takes more than one electron at once (negative U), and there the charge 0 lies 0.24 eV higher and −1 lies 0.15 eV higher.", "Counting from the valence-band top, the study from r²SCAN's energies, in the same gap, has (+1/−1) unsettled at 0.72 eV; (−1/−2) at 1.13 eV. That study's energy at a charge of −1 isn't plain r²SCAN's, whose self-interaction tends to spread a carrier. The trapped hole's energy is taken from its orbital, as calculated in the same structure without that carrier. Not all of that study's levels are settled.", "At a charge of −2, its 4 nearest O (at first 2.13 to 2.60 Å away) move by up to 0.1 Å outwards and 0.1 Å inwards, and its 2 nearest F (at first 2.46 Å away) move by 0.1 to 0.6 Å outwards. At a charge of +1, with one unpaired electron and 92% of the atoms' spin on two O, one O atom nearby moves 2.3 Å towards the site, and then has 1 As at 1.67 Å and 1 Hg at 2.15 Å, while one other O atom moves 2.1 Å, and two O have formed a bond of 1.33 Å.", "At a charge of +1, HSE06 leaves a force of 1.1 eV/Å, net of any in the perfect cell, on an atom, so that state might gain up to some tenths of an eV by relaxing. With self-interaction taken out, the study in r²SCAN traps a hole 1.13 eV from the valence-band top, at a charge of −1. Methods can differ by half an eV or more on such a carrier, even on one structure."]}, "run_times": {"this_property": ["Our DFT code, r²SCAN single point (32 atoms, 24 k-points): 27 s on 4 vCPUs (Intel Xeon).", "Our DFT code, r²SCAN single point (32 atoms, 72 k-points): 18 s on 16 vCPUs (Intel Xeon).", "Our DFT code, HSE06 single point with band energies (32 atoms, 45 k-points, bands at 1 k-point): 8.7 min on 32 vCPUs (Intel Xeon).", "Our DFT code, r²SCAN single point with band energies (32 atoms, 45 k-points, bands at 4 k-points): 13 s on 16 vCPUs (AMD EPYC).", "Our DFT code, r²SCAN DFPT Γ-point phonons, permittivity and Born charges with their ground state (32 atoms, 60 k-points, further k-points of its own for the field's response): 14 min on 16 vCPUs (Intel Xeon).", "pydefect, finite-size charge corrections, 38 runs: 2 to 6 s each on 4 vCPUs, summing to 93 s.", "Its runs, timed or not, include those on the perfect crystal, and the semilocal search for the defect's structures."]}}